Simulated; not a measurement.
{"formula": "La5RuAg", "space_group": "C2/c", "property": "electric field gradients and quadrupole couplings", "method": {"name": "r²SCAN", "program": "dft", "known_error": "In our tests on 74 crystals, 83 quadrupole couplings of various elements lay typically 10% from the measured ones, and within 25% four times in five, though small ones can be far off."}, "notes": ["The gradients are for atoms at rest. Vzz is the tensor's principal value of largest size. A coupling is the size of eQVzz/h, for the isotope's tabulated quadrupole moment Q (Stone, IAEA, INDC(NDS)-0833, 2021). A site's number counts its element's sites in the structure's order."], "caution": "Some of these results are doubtful; see the notes after them.", "values": {"sites": {"La1": {"Vzz_1e21_V_per_m2": -19.2, "asymmetry": 0.84, "Vzz_axis": "at 90° to its shortest bond (to Ag)", "isotope": "139La", "quadrupole_coupling_size_MHz": 95.7, "highest_NQR_line_MHz": 19.0}, "La2": {"Vzz_1e21_V_per_m2": -5.64, "asymmetry": 0.97, "isotope": "139La", "quadrupole_coupling_size_MHz": 28.1, "highest_NQR_line_MHz": 5.4}, "La3": {"Vzz_1e21_V_per_m2": -11.4, "asymmetry": 0.25, "Vzz_axis": "at 85° to its shortest bond (to Ru)", "isotope": "139La", "quadrupole_coupling_size_MHz": 56.6, "highest_NQR_line_MHz": 12.0}, "Ru": {"Vzz_1e21_V_per_m2": -14.2, "asymmetry": 0.79, "isotope": "101Ru", "quadrupole_coupling_size_MHz": 158, "highest_NQR_line_MHz": 43.2}, "Ag": {"Vzz_1e21_V_per_m2": -4.68, "asymmetry": 0.7}}}, "structure": {"cell": {"a": 10.049, "b": 7.38, "c": 12.374, "beta": 107.57}, "sites": [["La", "4e", 0, 0.0282, 0.25], ["La", "8f", 0.119, 0.3205, 0.5591], ["La", "8f", 0.2408, 0.1843, 0.1321], ["Ru", "4a", 0, 0, 0], ["Ag", "4e", 0, 0.4431, 0.25]], "relaxed_in": "r²SCAN", "starting_structure": "a calculated one from the Alexandria database"}, "ground_state": {"method": "r²SCAN", "program": "dft", "energy_above_hull_meV_per_atom": 104, "magnetic_order": "none"}, "notes_on_the_results": {"notes": ["At Ru and Ag, a coarser mesh of k-points may change the gradient by up to a quarter, or by 0.04 × 10²¹ V/m² where it is small.", "Where the asymmetry is near 1, Vzz's sign and axis say little."]}, "run_times": {"this_property": ["r²SCAN single point with electric field gradients, 2 runs (14 atoms): 28 s (243 k-points) and 42 s (484 k-points) on 16 vCPUs (Intel Xeon)."]}}